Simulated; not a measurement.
{"formula": "YZr2In", "space_group": "Cmcm", "property": "optical response and colour of a metal", "method": {"name": "r²SCAN", "program": "dft", "known_error": "In our tests on 21 metals, its reflectance near 633 nm missed the measured one by 4 percentage points in the median, but by 19 to 28 in copper, TiN and AuAl₂, and in an earlier test by 38 in VN."}, "notes": ["The spectrum is that of independent particles, without local fields or spin–orbit coupling. The free electrons' damping isn't calculated, but taken as 0.1 eV. The transitions between bands are smeared by 0.1 eV, and their lifetimes, which would smooth peaks and dips, are left out.", "A reflectance is a flat surface's at normal incidence, and the colour is that of its mirror reflection in daylight. They and ε are means over polarisations. The film is free-standing and has that mean ε, and the sunlight is AM1.5G. The sphere is far smaller than the wavelength, and a value for a range is a mean over photon energy. The dip is the lowest clear local minimum from 390 to 750 nm, and its place is only rough.", "The lowest plasmon is taken as the first energy at which ε₁ rises through zero with an ε₂ under 2, or under 5 if that zero is sharp. The strongest peak of energy loss can lie far higher. Over 8 eV ε₁ often grazes zero, so the plasmon can be many eV wide, and another zero could have counted. Its energy hasn't been tested against measurement."], "values": {"unscreened_plasma_energy_of_free_electrons_eV": 2.79, "least_unscreened_plasma_energy_over_polarisations_eV": 1.54, "polarisation_of_plasmon_and_onset": "along a", "lowest_plasmon_eV": 13.11, "interband_onset_eV": null, "reflectance_percent": {"450 nm": 48, "550 nm": 48, "633 nm": 50, "650 nm": 53}, "permittivity_at_633_nm": {"ε1": -2.6, "ε2": 13}, "dip_in_reflectance": {"wavelength_nm": 580, "reflectance_percent": 46}, "interband_ε2": {"0.5 eV": 62, "0.75 eV": 51, "1 eV": 39, "1.25 eV": 28, "1.5 eV": 24, "2 eV": 13, "3 eV": 12, "5 eV": 7.5}, "plasmonic_quality_−ε1/ε2_at_633_nm": 0.2, "colour_CIELAB": {"L*": 75, "a*": 0, "b*": 0, "C*": 0}, "sunlight_absorbed_by_an_opaque_piece_percent": 43, "daylight_through_a_10_nm_film_percent": 31, "width_of_hyperbolic_range_eV": 0.0, "absorption_of_a_small_sphere_in_water_um2_per_um3": {"400 to 700 nm": 19, "700 to 1350 nm": 5.5}, "mean_interband_ε2_from_800_to_2500_nm": 40}, "structure": {"cell": {"a": 4.182, "b": 21.706, "c": 4.584}, "sites": [["Y", "4c", 0, 0.1923, 0.25], ["Zr", "4c", 0, 0.5518, 0.25], ["Zr", "4c", 0, 0.9478, 0.25], ["In", "4c", 0, 0.3409, 0.25]], "relaxed_in": "r²SCAN", "starting_structure": "a calculated one from the Alexandria database"}, "ground_state": {"method": "r²SCAN", "program": "dft", "energy_above_hull_meV_per_atom": 41, "magnetic_order": "none"}, "notes_on_the_results": {"notes": ["The free electrons' plasma energy is 2.79 eV (3.6 along a, 1.5 along b and 2.8 along c). The plasmon is given for light polarised along a, where the crystal conducts best. That polarisation's ε₁ first rises through zero at 1.98 eV, but with an ε₂ of 11 that is too damped to count as a plasmon. The lowest zero that is sharp, or has little loss, is the plasmon at 13.11 eV.", "For light polarised along a, the ε₂ of the transitions between bands is already over 1 at 0.3 eV, the lowest energy that is looked at, so no onset is given. A clear window, in which it stays under 1 just above the plasmon, is looked for only where the plasmon lies under 5 eV.", "At 633 nm, by axis, ε is −0.55 + 11i along a, −6.5 + 15i along b and −0.63 + 12i along c. Depending on the polarisation, it reflects 45% along a, 59% along b and 47% along c, a contrast of 15 points by the unrounded values.", "Between 0.5 and 5 eV, a small sphere of it in water absorbs with its most prominent peak at 3.56 eV, where its cross-section for each volume is 49 μm² per μm³ and ε is −1.3 + 4.2i for the polarisation that absorbs most. The sphere's plasmon needs ε₁ near −3.5 and a small ε₂.", "From 3.68 eV to 5.49 eV, ε₁ is negative for one polarisation and positive for another, and that is the widest of several such stretches. But to count as hyperbolic it has to be larger in size than ε₂ in both, and no such range is 0.05 eV wide. Within that stretch it comes nearest at 4.68 eV, where ε is −2.4 + 6.9i along a, 2.7 + 6.4i along b and −2.2 + 7.9i along c."]}, "run_times": {"this_property": ["r²SCAN single point with independent-particle optics (8 atoms, 384 k-points, 192-point k-mesh for the optics, 137 bands, k·p interpolation between the k-points): 87 s on 4 vCPUs (AMD EPYC)."]}}